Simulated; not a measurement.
{"formula": "AgCdInS3", "space_group": "Cm", "property": "orbital make-up of the electronic states", "method": {"name": "r²SCAN+rVV10, with Löwdin's projections of the states", "program": "our DFT code", "known_error": "In our tests on 61 crystals, our DFT code and VASP agreed within 0.05 eV on a centre and 1 point on a share nine times in ten, but another choice of orbitals often changes a share by 10 to 60% of itself, and typically moves a centre by 0.1 eV, or by 0.3 for an early metal's d and 0.7 for a metal's p."}, "notes": ["Our DFT code projects the states on free atoms' orbitals, made orthogonal by Löwdin's method, and our own script averages over energy, so counts and shares are approximate.", "A shell's centre is the mean energy of the middle 80% of its filled states, over all its element's atoms, and its marks are the means around their 10% and 90% points. Its count includes its share of the bonds, so a formally empty shell has one too.", "In our tests against measurement (in arXiv:1505.05245 and arXiv:2007.11150), r²SCAN put the d states of Zn and Cd 1.6 to 3.2 eV too high.", "Energies are from the valence-band top, and states are counted down to −12 eV, or −17 for Cd 4d, In 5s, In 5p and S 3p. A shell may have gaps between its marks, so its centre is a mean and needn't be a level. Weight in a distant band can pull a mark far out, and the centre too.", "The shares of the highest filled and the lowest empty state are means over any states that are degenerate with them. Those within 0.3 eV can differ, since a flatter band nearby can outweigh that state.", "These states are calculated without spin–orbit coupling, which would split In 5p.", "The remaining notes are on the crystal's structure and ground state.", "r²SCAN+rVV10 puts Cu's and Ag's filled d levels too high, so such a compound's gap is typically 0.6 to 1.1 eV too narrow, and can close."], "caution": "Some of these results are doubtful; see the notes after them.", "structure": {"cell": {"a": 13.644, "b": 4.071, "c": 5.881, "beta": 115.64}, "sites": [["Ag", "2a", 0, 0, 0], ["Cd", "2a", 0.3357, 0, 0.3373], ["In", "2a", 0.6627, 0, 0.651], ["S", "2a", 0.167, 0, 0.9071], ["S", "2a", 0.5003, 0, 0.2549], ["S", "2a", 0.829, 0, 0.5848]], "relaxed_in": "r²SCAN+rVV10", "starting_structure": "a calculated one, made by putting other elements into a structure from the Materials Project or the Crystallography Open Database and relaxing it with the learned potential PET-OMat"}, "values": {"filled_shells": {"Ag 4d": {"electrons_per_atom": 9.8, "centre_eV": -3.05, "lower_mark_eV": -4.3, "upper_mark_eV": -1.2}, "Cd 4d": {"electrons_per_atom": 10.0, "centre_eV": -8.41, "lower_mark_eV": -8.6, "upper_mark_eV": -7.9}, "In 5s": {"electrons_per_atom": 0.9, "centre_eV": -7.15, "lower_mark_eV": -13.6, "upper_mark_eV": -4.2}, "In 5p": {"electrons_per_atom": 1.5, "centre_eV": null, "lower_mark_eV": null, "upper_mark_eV": -2.1}, "S 3p": {"electrons_per_atom": 4.9, "centre_eV": -3.1, "lower_mark_eV": -5.6, "upper_mark_eV": -1.0}}, "shares_within_0.3_eV_of_the_valence_band_top_percent": {"S 3p": 67, "Ag 4d": 28, "In 5p": 1, "Cd 4d": 1, "the rest": 3}, "shares_within_0.3_eV_of_the_conduction_band_bottom_percent": {"In 5s": 23, "S 3p": 16, "Ag 4d": 2, "In 5p": 1, "the rest": 58}, "shares_of_the_highest_filled_state_percent": {"S 3p": 70, "Ag 4d": 27, "Cd 4d": 1, "the rest": 2}, "shares_of_the_lowest_empty_state_percent": {"In 5s": 24, "S 3p": 7, "In 5p": 1, "the rest": 67}}, "ground_state": {"method": "r²SCAN+rVV10", "program": "our DFT code", "energy_above_hull_meV_per_atom": 20, "magnetic_order": "none"}, "notes_on_the_results": {"notes": ["Part of In 5p lies far down, among the s bands, which pull its lower mark down to −13.2 eV, and can pull its centre too, which comes out at −6.42 eV, so neither is given as a value.", "The rest of the states lies in shells that aren't named, such as most elements' outer s, or in no orbital, as between the atoms. At the conduction-band bottom it is so large that the named shells are a poor description. Most metals' empty p shells aren't projected on, so their neighbours' counts and shares take in part of that weight."]}, "run_times": {"this_property": ["Our DFT code, r²SCAN+rVV10 single point with density of states (6 atoms, 384 k-points, 2,156-point k-mesh for the density of states): 20 s on 16 vCPUs (AMD EPYC)."]}}